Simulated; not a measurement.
{"formula": "Sr4Cu", "space_group": "I4/m", "property": "Bader charges", "method": {"name": "r²SCAN, with Bader's analysis of the density", "program": "our DFT code", "known_error": "In our tests on over 100 crystals, our DFT code's and VASP's mean charges of an element differed by 0.01 e in the median, and by about 0.3 e at most, in perchlorates, where our DFT code's match a calculation with all the electrons."}, "notes": ["A Bader charge is not an oxidation state: in a salt it's usually smaller, and in an alloy it also counts how the atoms share the space.", "Our own script averages the atoms' charges, and gives any maximum of the density on a bond between two like atoms of a non-metal or metalloid to those atoms."], "caution": "Some of these results are doubtful; see the notes after them.", "structure": {"cell": {"a": 10.394, "c": 4.007}, "sites": [["Sr", "8h", 0.2505, 0.4383, 0], ["Cu", "2a", 0, 0, 0]], "relaxed_in": "r²SCAN", "starting_structure": "a calculated one from the Alexandria database"}, "values": {"mean_charges_e": null}, "ground_state": {"method": "r²SCAN", "program": "our DFT code", "energy_above_hull_meV_per_atom": 100, "magnetic_order": "ferromagnetic", "kind_of_order_is_decided_in_this_method": false}, "notes_on_the_results": {"notes": ["A run for this analysis departs from the ground state's: a moment differs by 0.41 μB. So one of the two isn't converged, or they are in different states. For that reason its figures, which follow, don't count as the crystal's values.", "Bader charges, in e, as each element's mean: Sr +0.59 and Cu −2.35.", "The atoms' regions have mean volumes, in Å³, of: Sr 40.1 and Cu 55.9.", "The remaining notes are on the crystal's structure and ground state.", "Another structure of this formula, one from Alexandria in space group Pm-3m, lies 53 meV per atom below the crystal.", "The magnetic order is undecided, since no order with opposed spins was tried. DFT often gives a metal weak moments that the real one lacks, so this one's may not be real."]}, "run_times": {"this_property": ["Our DFT code, r²SCAN single point with Bader charges (5 atoms, 648 k-points, spin-polarised): 83 s on 16 vCPUs (Intel Xeon)."]}}